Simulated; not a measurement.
{"formula": "SrHf0.875Sn0.125O3", "space_group": "I4/mcm", "property": "random alloy", "of": {"alloy": "SrHf1-xSnxO3", "x": 0.125}, "method": {"name": "r²SCAN on a special quasirandom cell of 120 atoms, at 0 K and without the entropy of mixing; the gap is HSE06's without spin–orbit coupling, self-consistent on one k-point, plus what a dense mesh adds in the end members, and with degenerate band edges averaged", "program": "The DFT code, and icet 4.0 for the arrangement", "known_error": "We have no test on such alloys, and in our tests on seven alloys with a gap and no moments, whose interaction parameters were between 0 and 0.25 eV, those lay 0.03 eV from measured or fitted values on average, usually above."}, "notes": ["In our tests two codes' mixing energies differed by up to 1.3 meV per atom, which here would be 0.06 eV in the interaction parameter.", "The cell holds only 3 Sn atoms, so it is a rough stand-in for a random alloy.", "The distances are means over each shared site's 6 nearest atoms in the structure that is given, and leave out any bond that the cell has formed since."], "caution": "Some of these results are doubtful; see the notes after them.", "values": {"band_gap_eV": null, "end_members_gaps_in_this_structure_eV": {"SrHfO3": 5.72, "SrSnO3": 3.49}, "mixing_energy_meV_per_atom": -6.5, "interaction_parameter_eV_per_shared_site": -0.297, "formation_energy_eV_per_atom": -3.505, "density_g_per_cm3": 7.47, "volume_Å3_per_atom": 13.63, "volume_above_vegards_law_percent": 0.0, "mean_lengths_of_the_given_structures_bonds_Å": {"Hf–O": 2.08, "Sn–O": 2.06}}, "structure": {"cell": {"a": 5.769, "c": 8.189}, "sites": [["Sr", "4b", 0, 0.5, 0.25], [{"Hf": 0.875, "Sn": 0.125}, "4c", 0, 0, 0], ["O", "4a", 0, 0, 0.25], ["O", "8h", 0.2117, 0.7117, 0]], "relaxed_in": "r²SCAN", "starting_structure": "one between the relaxed SrHfO3 and SrSnO3, both begun in the structure of SrHfO3, which is a calculated one from the Materials Project"}, "ground_state": {"method": "r²SCAN", "program": "dft", "energy_above_hull_meV_per_atom": 3}, "notes_on_the_results": {"notes": ["The cell didn't keep the structure that is given, since the atoms of one kind of site moved 0.33 Å together, so its values are those of a distorted form.", "Its gap in HSE06 has no value. Taken as they stand, this cell's levels give 5.89 eV, but that is 0.4 eV above the line between the end members' gaps, which may come from a distortion that they weren't free to make, or from so small a cell's lack of the clusters that would narrow it.", "By a learned potential, SrHfO3 would distort in this structure and gain 4 meV per atom. Its energy and volume leave that out, while the alloy's cell was free to distort, so the mixing energy may be too low, and the departure from Vegard's law may be the distortion's.", "By a learned potential, SrSnO3 would distort in this structure and gain 4 meV per atom. Its energy and volume leave that out, while the alloy's cell was free to distort, so the mixing energy may be too low, and the departure from Vegard's law may be the distortion's.", "Among measured and predicted phases the hull is of SrHfO3 (Pnma) and Sr4Hf3SnO12 (P-1), and lies 10 meV per atom below the end members in this structure, from which the mixing energy is taken.", "The structure is the supercell's average, in SrHfO3's symmetry, and the atoms lie up to 0.36 Å from its sites. A learned potential took the relaxation's first steps, and DFT finished it.", "The formation energy is relative to fcc Sr (ferromagnetic in r²SCAN, unlike the real metal; the moments lower that metal by about 8 meV per Sr atom), hcp Hf, grey Sn and O₂ molecules."]}, "run_times": {"this_property": ["r²SCAN single point, 3 runs (10 atoms): from 6 s (75 k-points) to 22 s (75 k-points, spin-polarised) on 4 vCPUs, summing to 44 s.", "r²SCAN relaxation (10 atoms, 75 k-points, 5 steps): 9 s on 4 vCPUs (Intel Xeon Platinum 8488C).", "r²SCAN single point with band energies, 2 runs (10 atoms, 75 k-points): 4 s (bands at 17 k-points) and 6 s (bands at 60 k-points) on 4 vCPUs (AMD EPYC 9R45).", "r²SCAN+SOC single point with band energies, 2 runs (10 atoms, 75 k-points): 19 s (bands at 10 k-points) and 26 s (with a search for the band edges over many further k-points) on 4 vCPUs (Intel Xeon).", "The learned potential PET-MAD, first guess at the structure, which DFT may not use (10 atoms): 11 s on 4 vCPUs (AMD EPYC).", "r²SCAN single point, 5 runs (10 atoms): from 7 s (75 k-points, spin-polarised) to 11 s (7×7×7 k-mesh) on 4 vCPUs (AMD EPYC), summing to 41 s.", "r²SCAN relaxation, 2 runs (10 atoms, 75 k-points, 5 steps): 8 s each on 4 vCPUs (AMD EPYC).", "r²SCAN relaxation (120 atoms, 2×2×2 k-mesh, 6 steps): 2.2 min on 16 vCPUs (AMD EPYC).", "r²SCAN single point with band energies, 4 runs (10 atoms): from 6 s (12 k-points, bands at 4 k-points) to 10 s (75 k-points, bands at 64 k-points) on 4 vCPUs (AMD EPYC), summing to 30 s.", "r²SCAN single point with band energies (120 atoms, 1 k-point, bands at 11 k-points): 1.9 min on 16 vCPUs (AMD EPYC).", "The learned potential PET-MAD, relaxations of the shaken end members, with the choice of their supercell (120 atoms): 5.8 min on 4 vCPUs (AMD EPYC).", "HSE06 single point with band energies, 4 runs (10 atoms, bands at 4 k-points): from 12 s to 16 s (both of those: 75 k-points) on 16 vCPUs (AMD EPYC), summing to 56 s.", "icet and the learned potential PET-MAD, search for a special quasirandom structure, and its relaxation to start DFT from (120 atoms): 3.1 min on 4 vCPUs (AMD EPYC).", "r²SCAN+SOC single point with band energies, 2 runs (10 atoms, 12 k-points, bands at 4 k-points): 13 to 15 s each on 4 vCPUs (AMD EPYC).", "r²SCAN+SOC single point with band energies (120 atoms, 1 k-point, bands at 2 k-points): 2.1 min on 16 vCPUs (AMD EPYC).", "HSE06 single point with unfolded bands (120 atoms, 1 k-point, bands at 4 k-points): 91 min on 16 vCPUs (AMD EPYC).", "Together these used 27 vCPU-hours.", "Of these, the runs added for a random alloy's supercell (methods run: r²SCAN, a learned potential, HSE06, r²SCAN+SOC) used 27 vCPU-hours.", "A calculation may also rest on runs that weren't added for it.", "Its runs, timed or not, include those on its pure end members."]}}